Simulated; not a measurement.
{"formula": "TlCuZrSe2S", "space_group": "Cmcm", "property": "band gap", "method": {"name": "HSE06, without phonons or spin–orbit coupling, but for the values that name the coupling", "program": "dft", "known_error": "In our tests on nine compounds of Cu with an early transition metal, HSE06 was usually too wide, by 0.3 eV on average, and in two such oxides of Ag it was within 0.25."}, "notes": ["The change that spin–orbit coupling makes to the gap is from HSE06 made self-consistent with it."], "structure": {"cell": {"a": 3.831, "b": 14.535, "c": 9.926}, "sites": [["Tl", "4c", 0, 0.2625, 0.25], ["Cu", "4c", 0, 0.5342, 0.25], ["Zr", "4a", 0, 0, 0], ["Se", "8f", 0, 0.372, 0.5496], ["S", "4c", 0, 0.9439, 0.25]], "relaxed_in": "r²SCAN", "starting_structure": "a calculated one from the Open Quantum Materials Database"}, "values": {"band_gap_eV": 1.23, "gap_type": "direct", "valence_top_at": "Γ", "conduction_bottom_at": "Γ", "least_direct_gap_eV": 1.23, "band_gap_with_spin_orbit_eV": 1.2, "least_direct_gap_with_spin_orbit_eV": 1.2}, "ground_state": {"method": "r²SCAN", "program": "dft", "energy_above_hull_meV_per_atom": 0, "band_gap_eV": 0.67, "band_gap_with_spin_orbit_eV": 0.65, "magnetic_order": "none"}, "run_times": {"this_property": ["HSE06 single point with band energies (12 atoms, 81 k-points, bands at 6 k-points): 20 s on 16 vCPUs (AMD EPYC).", "HSE06 single point (12 atoms, 20 k-points): 9 s on 16 vCPUs (AMD EPYC).", "HSE06+SOC single point (12 atoms, 20 k-points): 63 s on 16 vCPUs (Intel Xeon).", "Together these used 25 vCPU-minutes."]}}